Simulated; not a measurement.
{"formula": "Ba2Sr2Pt", "space_group": "P4/mmm", "property": "electric field gradients and quadrupole couplings", "method": {"name": "r²SCAN", "program": "dft", "known_error": "These runs use's own PAW data, which differ from the ground state's."}, "notes": ["The gradients are for atoms at rest. Vzz is the tensor's principal value of largest size. A coupling is the size of eQVzz/h, for the isotope's tabulated quadrupole moment Q (Stone, IAEA, INDC(NDS)-0833, 2021). A site's number counts its element's sites in the structure's order.", "Spin–orbit coupling is left out, which can move the gradients at and beside Pt. In our tests it moved some heavy elements' by next to nothing, and Bi's in Bi₂Se₃ by over half.", "We haven't compared a gradient at Pt with measurement, so the known error doesn't cover it."], "caution": "Some of these results are doubtful; see the notes after them.", "structure": {"cell": {"a": 6.301, "c": 6.142}, "sites": [["Ba", "2e", 0, 0.5, 0.5], ["Sr", "1a", 0, 0, 0], ["Sr", "1c", 0.5, 0.5, 0], ["Pt", "1b", 0, 0, 0.5]], "relaxed_in": "r²SCAN", "starting_structure": "a calculated one from the Alexandria database"}, "values": {"sites": {"Ba": {"Vzz_1e21_V_per_m2": -8.98, "asymmetry": 0.12, "isotope": "137Ba", "quadrupole_coupling_size_MHz": 51.2, "highest_NQR_line_MHz": 25.7}, "Sr1": {"Vzz_1e21_V_per_m2": -7.69, "asymmetry": 0.0, "isotope": "87Sr", "quadrupole_coupling_size_MHz": 56.7, "highest_NQR_line_MHz": 9.46}, "Sr2": {"Vzz_1e21_V_per_m2": 0.16, "asymmetry": 0.0, "isotope": "87Sr", "quadrupole_coupling_size_MHz": 1.16, "highest_NQR_line_MHz": 0.194}, "Pt": {"Vzz_1e21_V_per_m2": -6.23, "asymmetry": 0.0, "Vzz_axis": "along c (towards a neighbouring Sr)"}}}, "ground_state": {"method": "r²SCAN", "program": "dft", "energy_above_hull_meV_per_atom": null, "magnetic_order": null}, "notes_on_the_results": {"notes": ["By Löwdin's projections in the DFT code, Pt's d orbitals hold 9.20 electrons, and dxy + dx²−y² − (dxz + dyz)/2 − dz² is −0.02, with z along the axis of Vzz. These counts move charge from anions to cations, so they compare only between sites with like neighbours, and to about 0.03 electron. A positive imbalance makes Vzz more positive, but uneven p orbitals, which aren't counted, often outweigh it.", "The gradient at Pt is what is left of large parts that cancel.", "At Ba, Sr1 and Sr2, a coarser mesh of k-points may change the gradient by up to a quarter, or by 0.04 × 10²¹ V/m² where it is small.", "The remaining notes are on the crystal's structure and ground state.", "We don't give the energy above the hull, which is in doubt."]}, "run_times": {"this_property": ["r²SCAN single point with electric field gradients (5 atoms, 1,620 k-points): 94 s on 4 vCPUs (Intel Xeon).", "r²SCAN single point with electric field gradients on a coarser k-mesh as a check (5 atoms, 768 k-points): 14 s on 4 vCPUs (Intel Xeon).", "r²SCAN single point (5 atoms, 360 k-points): 27 s on 4 vCPUs (Intel Xeon).", "Together these used 9.0 vCPU-minutes."]}}